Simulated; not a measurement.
{"formula": "Cd8Te7Se", "space_group": "F-43m", "property": "surface energy and band edges", "of": {"face": "(1 0 0)", "terminations": ["half a plane of Cd, with Te3Se at 1.59 Å beneath it as cut", "half a plane of Cd, with 4 Te at 1.65 Å beneath it as cut"]}, "method": {"name": "r²SCAN+rVV10 on a slab, with HSE06 for the band edges that are marked so", "program": "dft", "known_error": "In our tests on ten faces, ionisation energies were on average 0.4 eV off in HSE06 and 0.8 in r²SCAN, and up to 1.1 and 1.7 too low (MgO), and seven faces' affinities 0.3 and 0.4 eV off on average, and up to 0.9 and 1.2; the surface energy is untested."}, "notes": ["The cut leaves half of one plane on each side, and a face that ends in a whole plane can have very different values.", "The cut breaks 8.4 Cd–Te (2.81 to 2.83 Å) and 1.2 Cd–Se (2.69 Å) bonds per nm², for the two new faces together.", "The slab's two sides differ, so its energy and stress are their means, and any pair of numbers is in the order of the terminations.", "The slab is bare and stoichiometric. A learned potential (PET-OMat) chose its cut and starting positions, from which r²SCAN+rVV10 relaxed it, with its middle held. A reconstruction may have been missed.", "The remaining notes are on the crystal's structure and ground state.", "Without spin–orbit coupling, a narrow gap in r²SCAN+rVV10 of a compound of Sb, Te, Hg or Tl can be too wide as well as too narrow.", "With spin–orbit coupling a gap in r²SCAN+rVV10 is usually too narrow, so it needn't be nearer the real one than the gap without."], "caution": "Some of these results are doubtful; see the notes after them.", "values": {"mean_surface_energy_J_per_m2": 0.45, "ionisation_energy_eV": [5.34, 5.32], "electron_affinity_eV": [4.36, 4.34], "ionisation_energy_hse06_eV": [5.55, 5.53], "electron_affinity_hse06_eV": [4.16, 4.13], "mean_tensile_surface_stress_averaged_over_directions_N_per_m": 0.1, "outer_atoms_move_out_from_slab_middle_A": [{"Cd": -1.47}, {"Cd": {"least": -1.64, "greatest": -1.41}}]}, "structure": {"cell": {"a": 12.931}, "sites": [["Cd", "16e", 0.1254, 0.1254, 0.1254], ["Cd", "16e", 0.6201, 0.6201, 0.6201], ["Te", "4a", 0, 0, 0], ["Te", "24g", 0.5011, 0.25, 0.25], ["Se", "4b", 0.5, 0.5, 0.5]], "relaxed_in": "r²SCAN+rVV10", "starting_structure": "an ordered model of a disordered alloy, made by putting other elements into a structure from the Materials Project or the Crystallography Open Database and relaxing it with the learned potential PET-OMat", "slab": {"atoms": 48, "thickness_A": 19.4, "surface_cell": {"a": 9.14, "b": 9.14, "gamma": 90.0}}}, "ground_state": {"method": "r²SCAN+rVV10", "program": "dft", "energy_above_hull_meV_per_atom": 7, "magnetic_order": "none"}, "notes_on_the_results": {"notes": ["Relaxing moves Cd atoms by up to 1.6 Å, so the values are of a face that has rearranged, and may no longer end as it was cut.", "The values leave out spin–orbit coupling, which takes the crystal's gap from 0.98 to 0.73 eV, and can move both band edges.", "The remaining notes are on the crystal's structure and ground state.", "The ground state's band edges weren't searched for again with spin–orbit coupling, so its gap with that may be too wide."]}, "run_times": {"this_property": ["The learned potential PET-OMat, first guess at the structure, which DFT may not use (16 atoms): 8 s on 4 vCPUs (Intel Xeon).", "The learned potential PET-OMat, screening and relaxations of candidate slabs, 4 runs (at most 128 atoms): from 54 s (1 face) to 2.8 min (7 faces) on 16 vCPUs, summing to 7.4 min.", "r²SCAN+rVV10 single point, 26 runs: from 23 s (32 atoms, 4 k-points, cell with vacuum) to 11 min (96 atoms, 20 k-points, cell with vacuum) on 16 vCPUs (AMD EPYC), summing to 98 min.", "r²SCAN+rVV10 single point, 5 runs: from 71 s (16 atoms, 72 k-points) to 5.3 min (48 atoms, 12 k-points, cell with vacuum) on 4 vCPUs, summing to 12 min.", "r²SCAN+rVV10 single point, 2 runs (cell with vacuum): 6 s (64 atoms, 6 k-points) and 6 s (48 atoms, 12 k-points) on one H100 GPU.", "r²SCAN+rVV10 relaxation in a fixed cell, 2 runs (cell with vacuum): 6 s (48 atoms, 6 k-points, 4 steps) and 8 s (64 atoms, 4 k-points, 6 steps) on one H100 GPU.", "r²SCAN+rVV10 relaxation in a fixed cell, 8 runs (cell with vacuum): from 57 s (32 atoms, 9 k-points, 6 steps) to 5.4 min (96 atoms, 4 k-points, 8 steps) on 16 vCPUs, summing to 27 min.", "r²SCAN+rVV10 single point with band energies, 5 runs (cell with vacuum): from 2.3 min (48 atoms, 16 k-points, bands at 12 k-points) to 11 min (80 atoms, 12 k-points, bands at 12 k-points) on 16 vCPUs (AMD EPYC), summing to 37 min.", "r²SCAN+rVV10 single point with band energies, 2 runs (16 atoms, bands at 1 k-point): 12 s (3×3×3 k-mesh) and 19 s (4×4×4 k-mesh) on 4 vCPUs (AMD EPYC).", "HSE06 single point (16 atoms, 3×3×3 k-mesh): 41 s on 16 vCPUs (AMD EPYC).", "HSE06 single point, 3 runs (4 k-points, cell with vacuum): from 23 min (48 atoms) to 4.7 h (64 atoms) on 32 vCPUs, summing to 6.0 h.", "HSE06 single point (32 atoms, 4 k-points, cell with vacuum): 37 min on 16 vCPUs (AMD EPYC).", "HSE06 single point, out of memory (64 atoms, 4 k-points, cell with vacuum): 21 s on 16 vCPUs (AMD EPYC).", "Together these used 250 vCPU-hours and 27 s of an H100.", "These runs were for 8 cuts of its faces together."]}}